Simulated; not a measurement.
{"formula": "Ge4Se9", "space_group": "Pca2_1", "property": "vacancy", "of": {"defect": "Ge vacancy", "charge": 0}, "method": {"name": "r²SCAN+rVV10 supercell, relaxed in a fixed cell", "program": "dft", "known_error": "In 25 pure metals the vacancy's energy was 0.3 eV from the measured one on average and up to 1.1 eV off, and five vacancies other than O's in compounds with a gap were 0.2 to 1.1 eV too low; no alloy or metallic compound was checked, and of magnetic compounds only two oxides, whose O vacancies were 0.3 and 0.9 eV too high."}, "notes": ["Only the neutral defect was calculated, though in a crystal with a gap a charged one may cost less.", "An element's sites are numbered in the order in which the structure lists them.", "The remaining notes are on the crystal's structure and ground state.", "The gap in r²SCAN+rVV10 is typically 20 to 30% too narrow, by our tests."], "values": {"formation_energy_with_its_atom_put_in_its_element_eV": null, "element_as": null, "change_of_net_moment_muB": null}, "structure": {"cell": {"a": 17.842, "b": 7.03, "c": 12.094}, "sites": [["Ge", "4a", 0.0418, 0.1752, 0], ["Ge", "4a", 0.145, 0.6793, 0.498], ["Ge", "4a", 0.1691, 0.8101, 0.9217], ["Ge", "4a", 0.2261, 0.308, 0.934], ["Se", "4a", 0.0082, 0.329, 0.8312], ["Se", "4a", 0.0436, 0.8386, 0.9793], ["Se", "4a", 0.0525, 0.7569, 0.6317], ["Se", "4a", 0.1093, 0.8286, 0.3295], ["Se", "4a", 0.149, 0.2954, 0.0922], ["Se", "4a", 0.1466, 0.341, 0.4809], ["Se", "4a", 0.1774, 0.5366, 0.8083], ["Se", "4a", 0.2157, 0.0538, 0.8058], ["Se", "4a", 0.2432, 0.7878, 0.0811]], "relaxed_in": "r²SCAN+rVV10", "starting_structure": "a measured one from the Crystallography Open Database"}, "ground_state": {"method": "r²SCAN+rVV10", "program": "dft", "energy_above_hull_meV_per_atom": 6, "magnetic_order": "none"}, "notes_on_the_results": {"notes": ["Its energy isn't settled. Of the 87 atoms over 5.0 Å away, it moves 2 by more than the 0.5 Å that is allowed. The largest such move is Se's 0.56 Å, so the supercell may be too small for it, or the crystal unstable. In a supercell of 104 atoms that repeats every 14.0 Å, the calculation gave 1.91 eV for the vacancy on Ge3, against Ge (space group Fd-3m). A lone vacancy's energy in this crystal may be very different, so nothing here counts as a value. A learned potential (PET-OMat) gave DFT its first guess. 30 further starting structures for DFT, on three of the sites, had a new bond or two between the vacancy's anions, or one anion moved into the empty site. Those gave no clearly lower form."]}, "run_times": {"this_property": ["The learned potential PET-OMat, relaxations of a supercell with a vacancy (103 atoms, 4 defect positions): 8.5 min on 16 vCPUs (AMD EPYC).", "r²SCAN+rVV10 relaxation in a fixed cell, 62 runs (4 k-points): from 1.9 min (103 atoms, 7 steps) to 10 min (103 atoms, 21 steps) on 16 vCPUs, summing to 4.1 h.", "r²SCAN+rVV10 single point, 129 runs: from 22 s (52 atoms, 8 k-points) to 4.0 min (103 atoms, 4 k-points, spin-polarised) on 16 vCPUs, summing to 4.8 h.", "Together these used 145 vCPU-hours.", "Its runs, timed or not, include those on the perfect crystal, but not any shared ones behind its element's energy."]}}